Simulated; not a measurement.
{"formula": "Sr2ZnRhO6", "space_group": "P2_1/c", "property": "orbital make-up of the electronic states", "method": {"name": "r²SCAN, with Löwdin's projections of the states", "program": "our DFT code", "known_error": "In our tests on 61 crystals, our DFT code and VASP agreed within 0.05 eV on a centre and 1 point on a share nine times in ten, but another choice of orbitals often changes a share by 10 to 60% of itself, and typically moves a centre by 0.1 eV, or by 0.3 for an early metal's d and 0.7 for a metal's p."}, "notes": ["Our DFT code projects the states on free atoms' orbitals, made orthogonal by Löwdin's method, and our own script averages over energy, so counts and shares are approximate.", "A shell's centre is the mean energy of the middle 80% of its filled states, over all its element's atoms, and its marks are the means around their 10% and 90% points. Its count includes its share of the bonds, so a formally empty shell has one too.", "What a shell has below the lowest energy that is counted, as in the 2s bands of N, O and F, is left out, so its count can be short.", "In our tests against measurement (in arXiv:1505.05245 and arXiv:2007.11150), r²SCAN put the d states of Zn and Cd 1.6 to 3.2 eV too high.", "Energies are from the valence-band top, and states are counted down to −12 eV, or −17 for Zn 3d. A shell may have gaps between its marks, so its centre is a mean and needn't be a level. Weight in a distant band can pull a mark far out, and the centre too.", "The shares of the highest filled and the lowest empty state are means over any states that are degenerate with them. Those within 0.3 eV can differ, since a flatter band nearby can outweigh that state.", "The rest of the states lies in shells that aren't named, such as most elements' outer s, or in no orbital, as between the atoms. Most metals' empty p shells aren't projected on, so their neighbours' counts and shares take in part of that weight.", "The empty d shell of Sr is projected on for the shares, and not for the counts.", "The d shell of Sr is wide enough to take in part of the neighbours' states, so its weight in the filled states can be too high.", "The remaining notes are on the crystal's structure and ground state.", "r²SCAN can choose the wrong magnetic order, or give one to a crystal that really has none."], "caution": "The crystal's structure or ground state is in some doubt; see the notes after the results.", "values": {"filled_shells": {"Zn 3d": {"electrons_per_atom": 9.9, "centre_eV": -4.59, "lower_mark_eV": -5.7, "upper_mark_eV": -2.2}, "Rh 4d": {"electrons_per_atom": 6.5, "centre_eV": -4.73, "lower_mark_eV": -6.3, "upper_mark_eV": -0.8}, "O 2p": {"electrons_per_atom": 5.1, "centre_eV": -2.16, "lower_mark_eV": -5.5, "upper_mark_eV": -0.4}}, "shares_within_0.3_eV_of_the_valence_band_top_percent": {"O 2p": 82, "Rh 4d": 10, "Zn 3d": 4, "Sr 4d": 2, "the rest": 2}, "shares_within_0.3_eV_of_the_conduction_band_bottom_percent": {"O 2p": 47, "Rh 4d": 45, "Sr 4d": 4, "Zn 3d": 1, "the rest": 4}, "shares_of_the_highest_filled_state_percent": {"O 2p": 94, "Zn 3d": 3, "Sr 4d": 2, "the rest": 2}, "shares_of_the_lowest_empty_state_percent": {"Rh 4d": 48, "O 2p": 40, "Sr 4d": 5, "Zn 3d": 2, "the rest": 4}}, "structure": {"cell": {"a": 5.596, "b": 5.562, "c": 9.65, "beta": 125.36}, "sites": [["Sr", "4e", 0.2528, 0.0212, 0.7498], ["Zn", "2a", 0, 0, 0], ["Rh", "2d", 0.5, 0, 0.5], ["O", "4e", 0.2047, 0.0048, 0.2582], ["O", "4e", 0.2622, 0.7168, 0.0281], ["O", "4e", 0.3124, 0.2314, 0.0275]], "relaxed_in": "r²SCAN", "starting_structure": "a calculated one from the Alexandria database"}, "ground_state": {"method": "r²SCAN", "program": "our DFT code", "energy_above_hull_meV_per_atom": 0, "magnetic_order": "antiferromagnetic"}, "notes_on_the_results": {"notes": ["The remaining notes are on the crystal's structure and ground state.", "Without a U, the gap in r²SCAN of a compound with moments on an open d shell can be several times too narrow.", "The ground state leaves out spin–orbit coupling, which is strong on Rh, and can change or remove the moments, and with them the order and any gap."]}, "run_times": {"this_property": ["Our DFT code, r²SCAN single point with density of states, 2 runs (40 atoms, 4×4×4 k-mesh, 7×7×7 k-mesh for the density of states, spin-polarised): 5.0 to 5.1 min each on 16 vCPUs (AMD EPYC).", "Of these, the runs added for the analysis of the shells (methods run: r²SCAN) used 81 vCPU-minutes.", "Of these, the runs added for the analysis of the band edges (methods run: r²SCAN) used 81 vCPU-minutes.", "A calculation may also rest on runs that weren't added for it."]}}